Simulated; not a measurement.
{"formula": "ScPd4Cu", "space_group": "Cmmm", "property": "optical response and colour of a metal", "method": {"name": "r²SCAN", "program": "dft", "known_error": "In our tests on 21 metals, its reflectance near 633 nm missed the measured one by 4 percentage points in the median, but by 19 to 28 in copper, TiN and AuAl₂, and in an earlier test by 38 in VN."}, "notes": ["The spectrum is that of independent particles, without local fields or spin–orbit coupling. The free electrons' damping isn't calculated, but taken as 0.1 eV. The transitions between bands are smeared by 0.1 eV, and their lifetimes, which would smooth peaks and dips, are left out.", "A reflectance is a flat surface's at normal incidence, and the colour is that of its mirror reflection in daylight. They and ε are means over polarisations. The film is free-standing and has that mean ε, and the sunlight is AM1.5G. The sphere is far smaller than the wavelength, and a value for a range is a mean over photon energy. The dip is the lowest clear local minimum from 390 to 750 nm, and its place is only rough.", "The lowest plasmon is taken as the first energy at which ε₁ rises through zero with an ε₂ under 2, or under 5 if that zero is sharp. The strongest peak of energy loss can lie far higher. Over 8 eV ε₁ often grazes zero, so the plasmon can be many eV wide, and another zero could have counted. Its energy hasn't been tested against measurement."], "values": {"unscreened_plasma_energy_of_free_electrons_eV": 4.54, "least_unscreened_plasma_energy_over_polarisations_eV": 4.15, "polarisation_of_plasmon_and_onset": "along c", "lowest_plasmon_eV": 8.59, "interband_onset_eV": null, "reflectance_percent": {"450 nm": 58, "550 nm": 55, "633 nm": 54, "650 nm": 54}, "permittivity_at_633_nm": {"ε1": 2.8, "ε2": 23}, "dip_in_reflectance": {"wavelength_nm": 610, "reflectance_percent": 54}, "interband_ε2": {"0.5 eV": 52, "0.75 eV": 41, "1 eV": 29, "1.25 eV": 25, "1.5 eV": 25, "2 eV": 23, "3 eV": 16, "5 eV": 7.0}, "colour_CIELAB": {"L*": 79, "a*": -1, "b*": -2, "C*": 2}, "sunlight_absorbed_by_an_opaque_piece_percent": 41, "daylight_through_a_10_nm_film_percent": 19, "width_of_hyperbolic_range_eV": 0.0, "absorption_of_a_small_sphere_in_water_um2_per_um3": {"400 to 700 nm": 13, "700 to 1350 nm": 5.2}, "mean_interband_ε2_from_800_to_2500_nm": 32}, "structure": {"cell": {"a": 4.018, "b": 11.186, "c": 3.995}, "sites": [["Sc", "2a", 0, 0, 0], ["Pd", "4i", 0, 0.3406, 0], ["Pd", "4j", 0, 0.1622, 0.5], ["Cu", "2c", 0.5, 0, 0.5]], "relaxed_in": "r²SCAN", "starting_structure": "a calculated one from the Alexandria database"}, "ground_state": {"method": "r²SCAN", "program": "dft", "energy_above_hull_meV_per_atom": 59, "magnetic_order": "none"}, "notes_on_the_results": {"notes": ["The free electrons' plasma energy is 4.54 eV (4.7 along a, 4.2 along b and 4.8 along c). The plasmon is given for light polarised along c, where the crystal conducts best. That polarisation's ε₁ first rises through zero at 1.86 eV, but with an ε₂ of 18 that is too damped to count as a plasmon. The lowest zero that is sharp, or has little loss, is the plasmon at 8.59 eV.", "Up to 8 eV, the mean ε₂ of the transitions between bands has a local peak of 53 at 0.5 eV. For light polarised along c, the ε₂ of the transitions between bands is already over 1 at 0.3 eV, the lowest energy that is looked at, so no onset is given. A clear window, in which it stays under 1 just above the plasmon, is looked for only where the plasmon lies under 5 eV.", "At 633 nm, depending on the polarisation, it reflects 56% along a, 55% along b and 52% along c, a contrast of 4 points.", "The absorption of a small sphere of it in water has no strong, clear peak between 0.5 and 5 eV, but rises to 76 μm² per μm³ by 5 eV. The sphere's plasmon needs ε₁ near −3.5 and a small ε₂.", "From 1.02 eV to 1.86 eV, ε₁ is negative for one polarisation and positive for another, and that is the widest of several such stretches. But to count as hyperbolic it has to be larger in size than ε₂ in both, and no such range is 0.05 eV wide. Within that stretch it comes nearest at 1.32 eV, where ε is 3.8 + 27i along a, 8.4 + 22i along b and −9.4 + 26i along c."]}, "run_times": {"this_property": ["r²SCAN single point with independent-particle optics (6 atoms, 672 k-points, 336-point k-mesh for the optics, 105 bands, k·p interpolation between the k-points): 97 s on 4 vCPUs (AMD EPYC)."]}}